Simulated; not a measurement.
{"material": "amorphous Lu₂O₃ on SiGe", "family": "amorphous insulators on silicon, germanium and other cubic channels", "design": {"channel": "SiGe", "host": "Lu", "guest": null, "share": 0.2, "nitrogen": 0}, "what": "one periodic stack of amorphous Lu₂O₃ and SiGe(001), with two interfaces", "formula": "Lu46Ge44O85Si44", "method": "A stack is periodic, with two abrupt interfaces on SiGe(001), and has no native oxide, interlayer, hydrogen or fixed charge. The insulator has just enough extra anions to take the electrons of the faces' cut bonds. The channel is an unstrained, ordered cell of eight atoms, and not a random alloy. The insulator was melted and quenched between the faces by the learned potential PET-MAD, with every mass set to 25 u, under restraints that keep the channel whole, its back bonds free of anions, the anions apart and the film unpolarised. Then r²SCAN relaxed it for up to about eight steps at one k-point, with the channel's inner planes held, and lined up the two sides by the potentials at their atoms. The insulator's edges are medians over 6 cells of the glass alone, which PET-MAD quenched and r²SCAN relaxed. They are from PBE0 with 1/ε∞ of exact exchange, in one snapshot of PET-MAD's zero-point and 300 K vibrations. The channel's edges are HSE06's at r²SCAN's lattice, with the valence edge raised as spin–orbit coupling raises r²SCAN's. The code is our DFT code, but for the channel's lattice and spin–orbit shift and the glass's ε∞, which are VASP's.", "check_against_measurements": {"summary": "This method failed its check, against internal photoemission from one group on 12 channels and photoemission from seven groups on silicon. Between channels, a change in the insulator's conduction edge over the channel's valence edge was 0.68 eV off (root mean square), where 0.5 was allowed and predicting no change gives 0.70. A change of insulator was 0.69 eV off for electrons, against 0.64, and 0.87 for holes, against 0.92. Without silica, both were about twice as far off as predicting no change. Against internal photoemission, the conduction edges of insulators other than silica lay 0.5 eV too low on silicon, on average, and 0.5 eV too high on germanium. Barriers for holes were 0.7 eV too high on average, and Al₂O₃'s and HfO₂'s on silicon 0.9 to 2.3 eV too high. Nine of the alloy channels weren't compared, SiGe among them. The channel's gap, which the barrier for electrons subtracts, is unchecked, as are the density, the permittivity and the bonds.", "properties": {}}, "caveats": ["The potential feels no long-range field, and it sets where the ions near the interface end up, and so the interface's dipole. Melting eight pairs again in r²SCAN moved their mean barriers by up to 0.7 eV, and the standard errors leave that out.", "A stack has a gap if r²SCAN gives it over 0.3 eV at its one k-point. The others are averaged in, and the mean is unsound if they are the majority.", "By our own rule, a cell is partly crystallised if its cations' strongest Bragg peak is over half a perfect crystal's. Glassy ones have 0.15 to 0.4 of it, and some lie between.", "The hybrid's gaps of these glasses can miss those of real films by about 2 eV either way. Silica's is 9.9 eV against a measured 8.9 (Afanas'ev and Stesmans, 2000)."], "this_stack": {"electron_barrier_ev": 1.813, "hole_barrier_ev": 2.801, "r2scan_gap_at_one_k_point_ev": 1.215}, "mean_of_all_stacks": {"electron_barrier_ev": 2.129, "hole_barrier_ev": 2.485, "percent_with_a_gap": 90.0}, "partly_crystallised": false, "strongest_bragg_peak_of_the_cations": 0.25, "mean_atom_of_the_channel_faces": {"bonds_to_insulator_anions": 2.0, "bonds_to_insulator_cations": 0.0, "bonds_along_the_face": 0.0, "share_with_under_four_bonds": 0.0}, "largest_force_left_ev_angstrom": 0.082, "quench_ps": 14.1, "structure_from_learned_potential": {"lattice_angstrom": [[11.106, 0.0, 0.0], [0.0, 11.106, 0.0], [0.0, 0.0, 30.783]], "sites_fractional": [["Si", 0.9776, 0.981, 0.4533], ["Ge", 0.2743, 0.2769, 0.4498], ["Si", 0.9957, 0.4786, 0.4487], ["Ge", 0.2696, 0.7808, 0.4494], ["Si", 0.4861, 0.9825, 0.4472], ["Ge", 0.7662, 0.2797, 0.4538], ["Si", 0.4794, 0.4915, 0.4505], ["Ge", 0.781, 0.7549, 0.4488], ["Si", 0.1251, 0.3709, 0.4039], ["Ge", 0.3853, 0.1287, 0.4052], ["Si", 0.1195, 0.8837, 0.4065], ["Ge", 0.3793, 0.6315, 0.4055], ["Si", 0.6188, 0.3817, 0.4075], ["Ge", 0.8772, 0.1283, 0.4088], ["Si", 0.6236, 0.8669, 0.407], ["Ge", 0.8991, 0.6243, 0.4027], ["Si", 0.0025, 0.2461, 0.3609], ["Ge", 0.2472, 0.0073, 0.3617], ["Si", 0.0109, 0.7562, 0.3593], ["Ge", 0.247, 0.5048, 0.3612], ["Si", 0.5076, 0.2531, 0.3608], ["Ge", 0.7458, 0.0018, 0.363], ["Si", 0.5055, 0.7486, 0.3601], ["Ge", 0.7496, 0.5046, 0.3621], ["Si", 0.1223, 0.125, 0.3157], ["Ge", 0.3778, 0.375, 0.3157], ["Si", 0.1223, 0.625, 0.3157], ["Ge", 0.3778, 0.875, 0.3157], ["Si", 0.6223, 0.125, 0.3157], ["Ge", 0.8778, 0.375, 0.3157], ["Si", 0.6223, 0.625, 0.3157], ["Ge", 0.8778, 0.875, 0.3157], ["Si", 0.0027, 0.0, 0.2706], ["Ge", 0.2472, 0.25, 0.2706], ["Si", 0.0027, 0.5, 0.2706], ["Ge", 0.2472, 0.75, 0.2706], ["Si", 0.5027, 0.0, 0.2706], ["Ge", 0.7472, 0.25, 0.2706], ["Si", 0.5027, 0.5, 0.2706], ["Ge", 0.7472, 0.75, 0.2706], ["Si", 0.1223, 0.375, 0.2255], ["Ge", 0.3778, 0.125, 0.2255], ["Si", 0.1223, 0.875, 0.2255], ["Ge", 0.3778, 0.625, 0.2255], ["Si", 0.6223, 0.375, 0.2255], ["Ge", 0.8778, 0.125, 0.2255], ["Si", 0.6223, 0.875, 0.2255], ["Ge", 0.8778, 0.625, 0.2255], ["Si", 0.0027, 0.25, 0.1804], ["Ge", 0.2472, 0.0, 0.1804], ["Si", 0.0027, 0.75, 0.1804], ["Ge", 0.2472, 0.5, 0.1804], ["Si", 0.5027, 0.25, 0.1804], ["Ge", 0.7472, 0.0, 0.1804], ["Si", 0.5027, 0.75, 0.1804], ["Ge", 0.7472, 0.5, 0.1804], ["Si", 0.1223, 0.125, 0.1353], ["Ge", 0.3778, 0.375, 0.1353], ["Si", 0.1223, 0.625, 0.1353], ["Ge", 0.3778, 0.875, 0.1353], ["Si", 0.6223, 0.125, 0.1353], ["Ge", 0.8778, 0.375, 0.1353], ["Si", 0.6223, 0.625, 0.1353], ["Ge", 0.8778, 0.875, 0.1353], ["Si", 0.0042, 0.9982, 0.0925], ["Ge", 0.257, 0.2416, 0.0916], ["Si", 0.0048, 0.5, 0.0896], ["Ge", 0.2472, 0.7483, 0.0869], ["Si", 0.5017, 0.0024, 0.089], ["Ge", 0.7426, 0.2517, 0.0882], ["Si", 0.5004, 0.5031, 0.0876], ["Ge", 0.7552, 0.7439, 0.0896], ["Si", 0.1354, 0.3724, 0.0505], ["Ge", 0.386, 0.1306, 0.0407], ["Si", 0.1133, 0.8763, 0.0446], ["Ge", 0.3828, 0.6317, 0.0382], ["Si", 0.6132, 0.3728, 0.0407], ["Ge", 0.8859, 0.126, 0.0486], ["Si", 0.6265, 0.8744, 0.0479], ["Ge", 0.8892, 0.6228, 0.0406], ["Si", 0.0363, 0.2306, 0.0089], ["Ge", 0.2339, 0.0139, 0.0012], ["Si", 0.976, 0.7804, 0.9947], ["Ge", 0.2567, 0.4803, 0.9988], ["Si", 0.4736, 0.2772, 0.99], ["Ge", 0.7675, 0.9882, 0.0034], ["Si", 0.5443, 0.7375, 0.998], ["Ge", 0.7386, 0.5087, 0.998], ["O", 0.5037, 0.33, 0.56], ["O", 0.5261, 0.2163, 0.9474], ["Lu", 0.45, 0.77, 0.8935], ["O", 0.9134, 0.5221, 0.7645], ["Lu", 0.2229, 0.5115, 0.6495], ["Lu", 0.1481, 0.8789, 0.911], ["O", 0.4044, 0.8171, 0.8275], ["O", 0.914, 0.9483, 0.5922], ["O", 0.6247, 0.198, 0.8385], ["O", 0.534, 0.5568, 0.4923], ["Lu", 0.0039, 0.2584, 0.6358], ["Lu", 0.2315, 0.2837, 0.8305], ["O", 0.7621, 0.4841, 0.5836], ["Lu", 0.2927, 0.5104, 0.8914], ["Lu", 0.71, 0.8709, 0.9112], ["O", 0.9068, 0.0938, 0.6822], ["Lu", 0.5681, 0.7823, 0.6172], ["Lu", 0.7998, 0.268, 0.8258], ["O", 0.5059, 0.6056, 0.7685], ["Lu", 0.7808, 0.7866, 0.7134], ["O", 0.2575, 0.7216, 0.8906], ["Lu", 0.8493, 0.5559, 0.6415], ["Lu", 0.4662, 0.5069, 0.554], ["O", 0.324, 0.3479, 0.7688], ["Lu", 0.3332, 0.0019, 0.7976], ["Lu", 0.9743, 0.4338, 0.921], ["O", 0.3731, 0.903, 0.4671], ["O", 0.7372, 0.7063, 0.7771], ["O", 0.2801, 0.5276, 0.5659], ["Lu", 0.5284, 0.0015, 0.55], ["Lu", 0.1965, 0.0692, 0.5374], ["O", 0.3925, 0.3718, 0.8534], ["O", 0.4189, 0.8465, 0.5748], ["O", 0.2132, 0.7168, 0.7518], ["O", 0.1731, 0.5052, 0.9513], ["O", 0.9549, 0.3549, 0.5413], ["O", 0.2146, 0.2436, 0.5018], ["Lu", 0.3216, 0.5375, 0.7577], ["Lu", 0.5497, 0.7857, 0.785], ["O", 0.1712, 0.9231, 0.8343], ["O", 0.9421, 0.7098, 0.6782], ["O", 0.0616, 0.3259, 0.7956], ["Lu", 0.5101, 0.127, 0.8862], ["O", 0.3583, 0.3675, 0.659], ["Lu", 0.5164, 0.007, 0.7084], ["O", 0.6676, 0.873, 0.5659], ["O", 0.2307, 0.5502, 0.8207], ["O", 0.901, 0.5385, 0.8683], ["O", 0.1149, 0.1239, 0.9845], ["O", 0.8694, 0.0959, 0.8083], ["O", 0.6617, 0.9194, 0.7472], ["O", 0.1306, 0.5062, 0.7148], ["O", 0.6356, 0.6291, 0.9841], ["O", 0.3607, 0.0927, 0.5733], ["O", 0.3743, 0.3971, 0.4664], ["Lu", 0.0391, 0.8195, 0.6254], ["Lu", 0.0319, 0.6631, 0.7394], ["Lu", 0.5226, 0.4976, 0.6718], ["O", 0.582, 0.3853, 0.731], ["Lu", 0.9943, 0.3606, 0.7337], ["O", 0.8656, 0.413, 0.4617], ["Lu", 0.0688, 0.0339, 0.7141], ["O", 0.8832, 0.3847, 0.6715], ["Lu", 0.8783, 0.5341, 0.5334], ["O", 0.3665, 0.5989, 0.6917], ["O", 0.3695, 0.375, 0.9766], ["O", 0.7533, 0.0421, 0.9477], ["O", 0.4688, 0.5803, 0.9028], ["O", 0.0557, 0.521, 0.4941], ["O", 0.5188, 0.6001, 0.6107], ["Lu", 0.9796, 0.9582, 0.8286], ["O", 0.5579, 0.0471, 0.4854], ["O", 0.1641, 0.9192, 0.6717], ["Lu", 0.1411, 0.3895, 0.5472], ["O", 0.8766, 0.8834, 0.4727], ["O", 0.671, 0.1129, 0.6903], ["O", 0.1102, 0.2291, 0.6935], ["O", 0.3541, 0.1344, 0.8456], ["Lu", 0.3014, 0.223, 0.7167], ["O", 0.8516, 0.8562, 0.9823], ["Lu", 0.5045, 0.3037, 0.7988], ["O", 0.2006, 0.7032, 0.6317], ["Lu", 0.9149, 0.1382, 0.9265], ["O", 0.4524, 0.1357, 0.7564], ["O", 0.0839, 0.4244, 0.6142], ["O", 0.0978, 0.184, 0.577], ["Lu", 0.8367, 0.6951, 0.8364], ["O", 0.6713, 0.4376, 0.8246], ["O", 0.7089, 0.8611, 0.6568], ["Lu", 0.717, 0.2929, 0.6933], ["O", 0.3803, 0.1074, 0.6666], ["O", 0.1276, 0.3972, 0.8767], ["O", 0.7739, 0.473, 0.9432], ["O", 0.7045, 0.5956, 0.6881], ["O", 0.0219, 0.7087, 0.8104], ["O", 0.4454, 0.8695, 0.6597], ["Lu", 0.3114, 0.9669, 0.6238], ["O", 0.0238, 0.021, 0.8936], ["Lu", 0.7976, 0.0614, 0.7459], ["Lu", 0.9254, 0.173, 0.5407], ["Lu", 0.4513, 0.2327, 0.6181], ["O", 0.7548, 0.2329, 0.509], ["O", 0.9255, 0.6823, 0.5815], ["O", 0.5612, 0.9456, 0.8814], ["Lu", 0.2197, 0.7442, 0.822], ["O", 0.8484, 0.8639, 0.8637], ["O", 0.2769, 0.956, 0.9504], ["O", 0.8145, 0.2723, 0.7529], ["O", 0.2034, 0.0889, 0.7583], ["Lu", 0.7694, 0.0344, 0.6318], ["O", 0.7839, 0.6819, 0.5003], ["O", 0.6081, 0.3437, 0.6395], ["O", 0.0435, 0.7595, 0.9497], ["O", 0.2164, 0.7383, 0.4993], ["O", 0.0303, 0.046, 0.4967], ["O", 0.6094, 0.1161, 0.5962], ["Lu", 0.3068, 0.7798, 0.697], ["O", 0.1718, 0.9034, 0.5773], ["O", 0.8408, 0.1993, 0.6011], ["O", 0.9339, 0.9117, 0.746], ["O", 0.5352, 0.8171, 0.9545], ["O", 0.9651, 0.2901, 0.9684], ["O", 0.8881, 0.2813, 0.886], ["Lu", 0.8388, 0.8285, 0.5463], ["Lu", 0.6914, 0.5234, 0.7624], ["Lu", 0.6427, 0.5183, 0.8901], ["O", 0.6648, 0.7018, 0.874], ["Lu", 0.2666, 0.7311, 0.5639], ["O", 0.4119, 0.8781, 0.7456], ["Lu", 0.0415, 0.4981, 0.8242], ["Lu", 0.6902, 0.3046, 0.5757]]}, "structure_after_r2scan": {"lattice_angstrom": [[11.106, 0.0, 0.0], [0.0, 11.106, 0.0], [0.0, 0.0, 30.783]], "sites_fractional": [["Si", 0.9708, 0.9782, 0.4525], ["Ge", 0.2709, 0.2766, 0.4506], ["Si", 0.9905, 0.4773, 0.4491], ["Ge", 0.2675, 0.78, 0.4493], ["Si", 0.4824, 0.9806, 0.4477], ["Ge", 0.7612, 0.279, 0.4533], ["Si", 0.4761, 0.4893, 0.4511], ["Ge", 0.7753, 0.7528, 0.4479], ["Si", 0.1227, 0.3697, 0.4047], ["Ge", 0.3827, 0.1289, 0.4061], ["Si", 0.117, 0.8815, 0.407], ["Ge", 0.3776, 0.6312, 0.4059], ["Si", 0.6152, 0.3799, 0.4077], ["Ge", 0.8736, 0.128, 0.4089], ["Si", 0.6192, 0.8652, 0.4069], ["Ge", 0.8959, 0.6242, 0.4029], ["Si", 0.0012, 0.2452, 0.3609], ["Ge", 0.2458, 0.0057, 0.3618], ["Si", 0.009, 0.7547, 0.359], ["Ge", 0.2457, 0.5033, 0.3613], ["Si", 0.5051, 0.2518, 0.3605], ["Ge", 0.7439, 0.9993, 0.3627], ["Si", 0.5031, 0.7469, 0.3596], ["Ge", 0.7477, 0.5021, 0.362], ["Si", 0.1223, 0.125, 0.3157], ["Ge", 0.3778, 0.375, 0.3157], ["Si", 0.1223, 0.625, 0.3157], ["Ge", 0.3778, 0.875, 0.3157], ["Si", 0.6223, 0.125, 0.3157], ["Ge", 0.8778, 0.375, 0.3157], ["Si", 0.6223, 0.625, 0.3157], ["Ge", 0.8778, 0.875, 0.3157], ["Si", 0.0027, 0.0, 0.2706], ["Ge", 0.2472, 0.25, 0.2706], ["Si", 0.0027, 0.5, 0.2706], ["Ge", 0.2472, 0.75, 0.2706], ["Si", 0.5027, 0.0, 0.2706], ["Ge", 0.7472, 0.25, 0.2706], ["Si", 0.5027, 0.5, 0.2706], ["Ge", 0.7472, 0.75, 0.2706], ["Si", 0.1223, 0.375, 0.2255], ["Ge", 0.3778, 0.125, 0.2255], ["Si", 0.1223, 0.875, 0.2255], ["Ge", 0.3778, 0.625, 0.2255], ["Si", 0.6223, 0.375, 0.2255], ["Ge", 0.8778, 0.125, 0.2255], ["Si", 0.6223, 0.875, 0.2255], ["Ge", 0.8778, 0.625, 0.2255], ["Si", 0.0027, 0.25, 0.1804], ["Ge", 0.2472, 0.0, 0.1804], ["Si", 0.0027, 0.75, 0.1804], ["Ge", 0.2472, 0.5, 0.1804], ["Si", 0.5027, 0.25, 0.1804], ["Ge", 0.7472, 0.0, 0.1804], ["Si", 0.5027, 0.75, 0.1804], ["Ge", 0.7472, 0.5, 0.1804], ["Si", 0.1223, 0.125, 0.1353], ["Ge", 0.3778, 0.375, 0.1353], ["Si", 0.1223, 0.625, 0.1353], ["Ge", 0.3778, 0.875, 0.1353], ["Si", 0.6223, 0.125, 0.1353], ["Ge", 0.8778, 0.375, 0.1353], ["Si", 0.6223, 0.625, 0.1353], ["Ge", 0.8778, 0.875, 0.1353], ["Si", 0.0032, 0.9986, 0.0929], ["Ge", 0.2561, 0.2415, 0.092], ["Si", 0.0041, 0.4998, 0.0906], ["Ge", 0.247, 0.7478, 0.0878], ["Si", 0.501, 0.0026, 0.0898], ["Ge", 0.7414, 0.2519, 0.0892], ["Si", 0.4989, 0.5027, 0.0876], ["Ge", 0.7553, 0.7438, 0.0898], ["Si", 0.131, 0.371, 0.0516], ["Ge", 0.3837, 0.1274, 0.0414], ["Si", 0.1136, 0.8752, 0.0458], ["Ge", 0.3772, 0.6293, 0.0383], ["Si", 0.6117, 0.3694, 0.0415], ["Ge", 0.8818, 0.1251, 0.0495], ["Si", 0.6235, 0.8734, 0.0488], ["Ge", 0.8893, 0.6204, 0.0411], ["Si", 0.0312, 0.2297, 0.0103], ["Ge", 0.23, 0.0135, 0.0025], ["Si", 0.9776, 0.7785, 0.9971], ["Ge", 0.252, 0.4752, 0.9999], ["Si", 0.4717, 0.2734, 0.992], ["Ge", 0.7672, 0.983, 0.0055], ["Si", 0.5402, 0.7342, 0.0003], ["Ge", 0.7362, 0.5056, 0.0005], ["O", 0.4899, 0.3217, 0.5604], ["O", 0.5211, 0.2134, 0.9484], ["Lu", 0.4493, 0.7565, 0.8935], ["O", 0.9032, 0.5165, 0.7648], ["Lu", 0.2118, 0.5014, 0.6484], ["Lu", 0.1491, 0.8747, 0.9116], ["O", 0.3989, 0.8085, 0.8279], ["O", 0.9033, 0.9366, 0.5932], ["O", 0.6111, 0.1879, 0.839], ["O", 0.532, 0.5505, 0.4936], ["Lu", 0.9916, 0.2455, 0.6358], ["Lu", 0.22, 0.2739, 0.8304], ["O", 0.7534, 0.4737, 0.5836], ["Lu", 0.2866, 0.5008, 0.8915], ["Lu", 0.7011, 0.8664, 0.9128], ["O", 0.8952, 0.0851, 0.6816], ["Lu", 0.5564, 0.7697, 0.6163], ["Lu", 0.7884, 0.2539, 0.8264], ["O", 0.4924, 0.5896, 0.7681], ["Lu", 0.7666, 0.7706, 0.7118], ["O", 0.2558, 0.7122, 0.8918], ["Lu", 0.8429, 0.5427, 0.6408], ["Lu", 0.4522, 0.4976, 0.5532], ["O", 0.3121, 0.3368, 0.769], ["Lu", 0.3234, 0.9924, 0.7974], ["Lu", 0.9646, 0.4263, 0.921], ["O", 0.3681, 0.9036, 0.4685], ["O", 0.7228, 0.6939, 0.777], ["O", 0.2668, 0.5184, 0.5687], ["Lu", 0.517, 0.9916, 0.5498], ["Lu", 0.1869, 0.0636, 0.5371], ["O", 0.3826, 0.3591, 0.8536], ["O", 0.4085, 0.8349, 0.5745], ["O", 0.2038, 0.7069, 0.7526], ["O", 0.1693, 0.4962, 0.952], ["O", 0.9453, 0.3486, 0.5404], ["O", 0.21, 0.2393, 0.5024], ["Lu", 0.3073, 0.5259, 0.757], ["Lu", 0.5351, 0.7706, 0.7826], ["O", 0.1646, 0.9133, 0.8366], ["O", 0.9313, 0.6991, 0.6777], ["O", 0.0494, 0.3184, 0.796], ["Lu", 0.4948, 0.1211, 0.8871], ["O", 0.3457, 0.3559, 0.6602], ["Lu", 0.5048, 0.9958, 0.7079], ["O", 0.6588, 0.8665, 0.5665], ["O", 0.222, 0.5398, 0.8215], ["O", 0.8882, 0.5313, 0.8687], ["O", 0.1119, 0.1238, 0.987], ["O", 0.8599, 0.0825, 0.808], ["O", 0.6503, 0.9067, 0.747], ["O", 0.1185, 0.4988, 0.7148], ["O", 0.6347, 0.6276, 0.9896], ["O", 0.3502, 0.0833, 0.5736], ["O", 0.3691, 0.3976, 0.4681], ["Lu", 0.0262, 0.8085, 0.6251], ["Lu", 0.0206, 0.6586, 0.7395], ["Lu", 0.5126, 0.4867, 0.6721], ["O", 0.5721, 0.3734, 0.7314], ["Lu", 0.9837, 0.3528, 0.7338], ["O", 0.8586, 0.4135, 0.4616], ["Lu", 0.0576, 0.0227, 0.7137], ["O", 0.872, 0.3725, 0.6718], ["Lu", 0.8662, 0.5272, 0.5326], ["O", 0.355, 0.5881, 0.6911], ["O", 0.3675, 0.3717, 0.9799], ["O", 0.7501, 0.0342, 0.9498], ["O", 0.4646, 0.5657, 0.9044], ["O", 0.0482, 0.5162, 0.4955], ["O", 0.5083, 0.587, 0.6105], ["Lu", 0.9722, 0.9476, 0.8308], ["O", 0.5564, 0.0411, 0.4865], ["O", 0.1525, 0.909, 0.6715], ["Lu", 0.13, 0.3822, 0.5475], ["O", 0.869, 0.8811, 0.4722], ["O", 0.6612, 0.0995, 0.6908], ["O", 0.0985, 0.2191, 0.6942], ["O", 0.338, 0.1217, 0.847], ["Lu", 0.2889, 0.2124, 0.7165], ["O", 0.8519, 0.852, 0.9857], ["Lu", 0.4948, 0.2952, 0.7977], ["O", 0.19, 0.6947, 0.632], ["Lu", 0.9098, 0.1311, 0.9287], ["O", 0.4402, 0.1244, 0.7569], ["O", 0.0682, 0.4153, 0.615], ["O", 0.0871, 0.1776, 0.5764], ["Lu", 0.8246, 0.6879, 0.8359], ["O", 0.6633, 0.4259, 0.8247], ["O", 0.6936, 0.8506, 0.6569], ["Lu", 0.707, 0.2794, 0.6934], ["O", 0.368, 0.0963, 0.6667], ["O", 0.1164, 0.3887, 0.8773], ["O", 0.7686, 0.4715, 0.9453], ["O", 0.6957, 0.5835, 0.6877], ["O", 0.0125, 0.7031, 0.8118], ["O", 0.4338, 0.8578, 0.6594], ["Lu", 0.3003, 0.956, 0.6236], ["O", 0.016, 0.0116, 0.8955], ["Lu", 0.7881, 0.0447, 0.7453], ["Lu", 0.9137, 0.1684, 0.5389], ["Lu", 0.4384, 0.2232, 0.6182], ["O", 0.7441, 0.233, 0.5084], ["O", 0.9154, 0.6743, 0.5809], ["O", 0.552, 0.9413, 0.8844], ["Lu", 0.2128, 0.7343, 0.8229], ["O", 0.8388, 0.8551, 0.865], ["O", 0.2729, 0.9591, 0.9514], ["O", 0.8027, 0.2668, 0.7542], ["O", 0.1897, 0.0777, 0.7592], ["Lu", 0.756, 0.023, 0.6308], ["O", 0.7766, 0.678, 0.4992], ["O", 0.5958, 0.3314, 0.6401], ["O", 0.0453, 0.7586, 0.9521], ["O", 0.2169, 0.7267, 0.4984], ["O", 0.0225, 0.04, 0.4968], ["O", 0.5966, 0.1064, 0.5966], ["Lu", 0.2932, 0.7681, 0.6962], ["O", 0.16, 0.8945, 0.5767], ["O", 0.829, 0.1887, 0.5997], ["O", 0.923, 0.8955, 0.7438], ["O", 0.5304, 0.8069, 0.9552], ["O", 0.9586, 0.2868, 0.9697], ["O", 0.8747, 0.2718, 0.8876], ["Lu", 0.8298, 0.8228, 0.5455], ["Lu", 0.6868, 0.5082, 0.7623], ["Lu", 0.6391, 0.5071, 0.8903], ["O", 0.6548, 0.6938, 0.8757], ["Lu", 0.2545, 0.7234, 0.5637], ["O", 0.399, 0.867, 0.745], ["Lu", 0.0311, 0.491, 0.8244], ["Lu", 0.6776, 0.2963, 0.5757]]}, "definitions": "The barrier for holes is the channel's valence edge less the insulator's, and that for electrons is the insulator's conduction edge less the channel's. By our own rule, the glass's valence edge passes over one filled level for every 20 anions, which in oxides usually puts it 0.2 to 0.7 eV under the highest, and with nitrogen can put it further. Its conduction edge passes over up to as many empty levels that are spread over fewer than ten atoms.", "run_times": ["r²SCAN and HSE06 on the channel's crystal in our DFT code (8 atoms): 40 s on 16 vCPUs (AMD EPYC).", "melt, quench and vibrations of the glass with PET-MAD, 6 runs (100 atoms): 776 to 1,995 s each on 4 vCPUs (AMD EPYC, Intel Xeon).", "r²SCAN relaxation of the glass in our DFT code, 6 runs (100 atoms): 135 to 831 s each on 16 vCPUs (AMD EPYC).", "levels of the glass in our DFT code, once with HSE06 and twice with dielectric-dependent PBE0, 6 runs (100 atoms): 531 to 915 s each on 16 vCPUs (AMD EPYC, Intel Xeon).", "melt and quench of the insulator on the channel with PET-MAD, 10 runs (219 atoms): 887 to 3,743 s each on 16 vCPUs (AMD EPYC, Intel Xeon).", "r²SCAN relaxation of the stack in our DFT code, 10 runs (219 atoms): 185 to 736 s each on 16 vCPUs (AMD EPYC, Intel Xeon)."]}